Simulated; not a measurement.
{"formula": "GeO2", "space_group": "Cc", "property": "electric field gradients and quadrupole couplings", "method": {"name": "r²SCAN", "program": "dft", "known_error": "In our tests on 74 crystals, 83 quadrupole couplings of various elements lay typically 10% from the measured ones, and within 25% four times in five, though small ones can be far off."}, "notes": ["The gradients are for atoms at rest. Vzz is the tensor's principal value of largest size. A coupling is the size of eQVzz/h, for the isotope's tabulated quadrupole moment Q (Stone, IAEA, INDC(NDS)-0833, 2021). A site's number counts its element's sites in the structure's order.", "The remaining notes are on the crystal's structure and ground state.", "The gap in r²SCAN is typically 20 to 30% too narrow, by our tests."], "caution": "Some of these results are doubtful; see the notes after them.", "values": {"sites": {"Ge1": {"Vzz_1e21_V_per_m2": -1.71, "asymmetry": 0.8, "isotope": "73Ge", "quadrupole_coupling_size_MHz": 8.08, "highest_NQR_line_MHz": 1.27}, "Ge2": {"Vzz_1e21_V_per_m2": -1.65, "asymmetry": 0.82, "isotope": "73Ge", "quadrupole_coupling_size_MHz": 7.81, "highest_NQR_line_MHz": 1.23}, "O1": {"Vzz_1e21_V_per_m2": 11.7, "asymmetry": 0.62, "Vzz_axis": "at 25° to its shortest bond (to Ge)", "isotope": "17O", "quadrupole_coupling_size_MHz": 7.25, "highest_NQR_line_MHz": 2.04}, "O2": {"Vzz_1e21_V_per_m2": 12.3, "asymmetry": 0.6, "Vzz_axis": "at 26° to its shortest bond (to Ge)", "isotope": "17O", "quadrupole_coupling_size_MHz": 7.62, "highest_NQR_line_MHz": 2.15}, "O3": {"Vzz_1e21_V_per_m2": 13.6, "asymmetry": 0.37, "Vzz_axis": "at 17° to its shortest bond (to Ge)", "isotope": "17O", "quadrupole_coupling_size_MHz": 8.44, "highest_NQR_line_MHz": 2.47}, "O4": {"Vzz_1e21_V_per_m2": 12.5, "asymmetry": 0.51, "Vzz_axis": "at 22° to its shortest bond (to Ge)", "isotope": "17O", "quadrupole_coupling_size_MHz": 7.74, "highest_NQR_line_MHz": 2.22}}}, "structure": {"cell": {"a": 5.12, "b": 8.881, "c": 8.526, "beta": 91.7}, "sites": [["Ge", "4a", 0, 0.1197, 0], ["Ge", "4a", 0.0051, 0.2192, 0.627], ["O", "4a", 0.3322, 0.1265, 0.0503], ["O", "4a", 0.3347, 0.2683, 0.6339], ["O", "4a", 0.404, 0.3148, 0.3158], ["O", "4a", 0.4158, 0.43, 0.0037]], "relaxed_in": "r²SCAN", "starting_structure": "a calculated one from the Alexandria database"}, "ground_state": {"method": "r²SCAN", "program": "dft", "energy_above_hull_meV_per_atom": 90, "magnetic_order": "none"}, "notes_on_the_results": {"notes": ["By Löwdin's projections, O2's p orbital along the axis of Vzz holds 1.49 electrons, and the two across it 1.79 each on average; O3's p orbital along the axis of Vzz holds 1.48 electrons, and the two across it 1.81 each on average; O4's p orbital along the axis of Vzz holds 1.49 electrons, and the two across it 1.80 each on average. These counts move charge from anions to cations, so they compare only between sites with like neighbours, and to about 0.03 electron. In our tests such counts followed large changes of a gradient, but not always those of about 10%.", "Where the asymmetry is near 1, Vzz's sign and axis say little.", "The remaining notes are on the crystal's structure and ground state.", "The crystal lies 90 meV per atom above another structure of this formula, one from the Materials Project in space group P4_2/mnm."]}, "run_times": {"this_property": ["r²SCAN single point with electric field gradients (12 atoms, 245 k-points): 26 s on 4 vCPUs (AMD EPYC).", "r²SCAN single point (12 atoms, 245 k-points): 36 s on 4 vCPUs (AMD EPYC).", "Together these used 4.1 vCPU-minutes."]}}